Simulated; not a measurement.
{"formula": "Hf4ZnC2As", "space_group": "P-6m2", "property": "optical response and colour of a metal", "method": {"name": "r²SCAN", "program": "dft", "known_error": "In our tests on 21 metals, its reflectance near 633 nm missed the measured one by 4 percentage points in the median, but by 19 to 28 in copper, TiN and AuAl₂, and in an earlier test by 38 in VN."}, "notes": ["The spectrum is that of independent particles, without local fields or spin–orbit coupling. The free electrons' damping isn't calculated, but taken as 0.1 eV. The transitions between bands are smeared by 0.1 eV, and their lifetimes, which would smooth peaks and dips, are left out.", "A reflectance is a flat surface's at normal incidence, and the colour is that of its mirror reflection in daylight. They and ε are means over polarisations. The film is free-standing and has that mean ε, and the sunlight is AM1.5G. The sphere is far smaller than the wavelength, and a value for a range is a mean over photon energy. The dip is the lowest clear local minimum from 390 to 750 nm, and its place is only rough.", "The lowest plasmon is taken as the first energy at which ε₁ rises through zero with an ε₂ under 2, or under 5 if that zero is sharp. The strongest peak of energy loss can lie far higher. Over 8 eV ε₁ often grazes zero, so the plasmon can be many eV wide, and another zero could have counted. Its energy hasn't been tested against measurement."], "values": {"unscreened_plasma_energy_of_free_electrons_eV": 4.17, "least_unscreened_plasma_energy_over_polarisations_eV": 1.9, "polarisation_of_plasmon_and_onset": "across c", "lowest_plasmon_eV": 19.27, "interband_onset_eV": null, "reflectance_percent": {"450 nm": 37, "550 nm": 38, "633 nm": 35, "650 nm": 34}, "permittivity_at_633_nm": {"ε1": 4.1, "ε2": 8.9}, "dip_in_reflectance": {"wavelength_nm": 660, "reflectance_percent": 34}, "interband_ε2": {"0.5 eV": 25, "0.75 eV": 30, "1 eV": 41, "1.25 eV": 21, "1.5 eV": 8.8, "2 eV": 8.9, "3 eV": 12, "5 eV": 9.0}, "colour_CIELAB": {"L*": 68, "a*": -4, "b*": 0, "C*": 4}, "sunlight_absorbed_by_an_opaque_piece_percent": 48, "daylight_through_a_10_nm_film_percent": 39, "width_of_hyperbolic_range_eV": 0.0, "absorption_of_a_small_sphere_in_water_um2_per_um3": {"400 to 700 nm": 16, "700 to 1350 nm": 8.8}, "mean_interband_ε2_from_800_to_2500_nm": 27}, "structure": {"cell": {"a": 3.347, "c": 13.235}, "sites": [["Hf", "2g", 0, 0, 0.3554], ["Hf", "2h", "1/3", "2/3", 0.1673], ["Zn", "1a", 0, 0, 0], ["C", "2i", "2/3", "1/3", 0.2616], ["As", "1d", "1/3", "2/3", 0.5]], "relaxed_in": "r²SCAN", "starting_structure": "a calculated one from the Open Quantum Materials Database"}, "ground_state": {"method": "r²SCAN", "program": "dft", "energy_above_hull_meV_per_atom": 99, "magnetic_order": "none"}, "notes_on_the_results": {"notes": ["The free electrons' plasma energy is 4.17 eV (4.9 across c and 1.9 along c). The plasmon is given for light polarised across c, where the crystal conducts best. That polarisation's ε₁ first rises through zero at 1.80 eV, but with an ε₂ of 5.7 that is too damped to count as a plasmon. The lowest zero that is sharp, or has little loss, is the plasmon at 19.27 eV.", "Up to 8 eV, the mean ε₂ of the transitions between bands has local peaks of 41 at 1.0 eV, 13 at 3.5 eV and 8.4 at 6.7 eV. For light polarised across c, the ε₂ of the transitions between bands is already over 1 at 0.3 eV, the lowest energy that is looked at, so no onset is given. A clear window, in which it stays under 1 just above the plasmon, is looked for only where the plasmon lies under 5 eV.", "At 633 nm, depending on the polarisation, it reflects 33% across c and 37% along c, a contrast of 4 points.", "Between 0.5 and 5 eV, a small sphere of it in water absorbs with its most prominent peak at 1.71 eV, where its cross-section for each volume is 26 μm² per μm³ and ε is −3.2 + 5.3i for the polarisation that absorbs most. By 5 eV that cross-section has risen further, to 50. The sphere's plasmon needs ε₁ near −3.5 and a small ε₂.", "From 0.40 eV to 1.25 eV, ε₁ is negative for one polarisation and positive for another, and that is the widest of several such stretches. But to count as hyperbolic it has to be larger in size than ε₂ in both, and no such range is 0.05 eV wide. Within that stretch it comes nearest at 0.69 eV, where ε is −23 + 41i across c and 15 + 27i along c."]}, "run_times": {"this_property": ["r²SCAN single point with independent-particle optics (8 atoms, 676 k-points, 130 bands, k·p interpolation between the k-points): 2.3 min on 4 vCPUs (AMD EPYC)."]}}